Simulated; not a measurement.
{"formula": "Ti3TaFe8", "space_group": "R3m", "property": "magnetic ground state among collinear orders", "method": {"name": "r²SCAN", "program": "dft", "known_error": "On metals of V to Ni other than oxides and halides in our tests, it told rightly whether a magnet has a net moment or is an antiferromagnet in 82 of 96, made strong magnets' net moments 14% too large on average, and gave moments to 13 of 22 that have no magnetic order. Its competing phases and elements may have used any of our builds. Put on one zero, their energies agreed within 0.13 meV per atom in nine of ten, but about one magnetic run in fifty ended in another state."}, "notes": ["The moments are spins alone, and a site's is that within a sphere whose radius is about 0.4 of its atom's shortest bond.", "A label such as Ti1 counts that element's sites, in the structure's order.", "The values with spin–orbit coupling rest on a further run, with no atom moved and the spins started along c. All the others leave it out.", "Moments that are too large can reverse the polarisation's sign, as they do in iron.", "r²SCAN puts the magnetic metals Cr, Fe and Co too low in energy beside many of their compounds, so one that has been made can seem unstable, most of all where that element is among its competing phases.", "In our tests r²SCAN made most magnetic metals' net moments too large, a few by over half. A weak moment can be several times too large, and even a large one may not be real."], "caution": "Some of these results are doubtful; see the notes after them.", "structure": {"cell": {"a": 4.829, "c": 23.66}, "sites": [["Ti", "3a", 0, 0, 0], ["Ti", "3a", 0, 0, 0.1246], ["Ti", "3a", 0, 0, 0.4984], ["Ta", "3a", 0, 0, 0.6239], ["Fe", "3a", 0, 0, 0.3118], ["Fe", "3a", 0, 0, 0.8117], ["Fe", "9b", 0.1667, 0.8333, 0.395], ["Fe", "9b", 0.1664, 0.8336, 0.8951]], "relaxed_in": "r²SCAN", "starting_structure": "a guess, made by putting other elements into another crystal's structure, and relaxing or resizing it with learned potentials"}, "values": {"magnetic_order": "ferrimagnetic", "kind_of_order_is_decided_in_this_method": true, "net_moment_μB_per_formula_unit": 14.14, "magnetisation_T": 1.03, "site_moments_μB": {"Ti1": -0.9, "Ti2": -1.04, "Ti3": -0.95, "Ta": -0.58, "Fe1": 2.42, "Fe2": 2.47, "Fe3": 2.46, "Fe4": 2.43}, "spin_polarisation_at_fermi_level_percent": -10, "with_spin_orbit": {"sizes_of_spin_moments_μB": {"Ti": {"from": 0.91, "to": 1.05}, "Ta": 0.57, "Fe": 2.44}, "net_spin_moment_μB_per_formula_unit": 14.04}, "without_it_on_the_same_k_points": {"sizes_of_spin_moments_μB": {"Ti": {"from": 0.91, "to": 1.06}, "Ta": 0.58, "Fe": 2.44}, "net_spin_moment_μB_per_formula_unit": 14.04}, "list_of_orders": [{"order": "the ground state's order (spins opposed in none of the Fe1–Fe3 pairs at 2.41 Å, none of the Fe1–Fe4 pairs at 2.42 Å, none of the Fe2–Fe3 pairs at 2.42 Å, none of the Fe2–Fe4 pairs at 2.42 Å and all of the Fe3–Ti3 pairs at 2.82 Å)", "energy_meV_per_magnetic_atom": 0}, {"order": "spins opposed in none of the Fe1–Fe3 pairs at 2.41 Å, all of the Fe1–Fe4 pairs at 2.42 Å, none of the Fe2–Fe3 pairs at 2.42 Å, none of the Fe2–Fe4 pairs at 2.42 Å and all of the Fe3–Ti3 pairs at 2.82 Å", "energy_meV_per_magnetic_atom": 62}, {"order": "spins opposed in all of the Fe1–Fe3 pairs at 2.41 Å, none of the Fe1–Fe4 pairs at 2.42 Å, none of the Fe2–Fe3 pairs at 2.42 Å, none of the Fe2–Fe4 pairs at 2.42 Å and all of the Fe3–Ti3 pairs at 2.82 Å (0.2 to 1.0 μB on Ti)", "energy_meV_per_magnetic_atom": 64}]}, "ground_state": {"method": "r²SCAN", "program": "dft", "energy_above_hull_meV_per_atom": 2}, "notes_on_the_results": {"notes": ["By their coarse meshes of k-points, the list's energies can be several meV off.", "The polarisation is averaged over about 0.1 eV, and is negative since it favours the minority spin.", "This is the lowest state found from 62 collinear starts. The list's distances and energies, per Fe, are from rougher runs with fewer k-points, on the structure relaxed from parallel spins. Some spins of a parallel start turned over by themselves, so there is no relaxed parallel state to compare with. The list leaves out further states, from +85 up."]}}